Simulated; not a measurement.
{"series": "Responses to fields and strains: Hf0.5Zr0.5O2 with 2 X on cation sites and 2 anion vacancies, in a cell of 32 formula units, as a (111) film at 0% strain", "what_changes": "the element X", "about": "These values are gathered from the members' own records, and the series may have further members that aren't given here. A pair of members is compared in the methods that have both. The methods disagree on it if two put it in opposite orders, each by more than any stated margin, and it's otherwise too close to tell if one is within that margin. Signs are counted likewise. A percentage is null where the mean size is within the margin. Agreement between methods doesn't show that they're right.", "quantities": [{"quantity": "the polar phase's static permittivity normal to the film", "methods_and_checks": ["DFT, for one domain at 0 K, from structures that the learned potential PET-MAD proposed. Each functional has its own relaxations. Against measurements, the static permittivity of stress-free cells in r²SCAN+rVV10 had errors of −31 to +145% (8 values) in HfO2 and its alloys and −11 to +27% (6 values) in ZrO2 and its alloys."], "agreement": {"margin": 0.2, "all methods": {"on_each_pair's_order": {"agree": 2, "disagree": 2, "too_close_to_tell": 2}}, "r²SCAN against r²SCAN+rVV10": {"on_each_pair's_order": {"agree": 2, "disagree": 0, "too_close_to_tell": 4}, "mean_difference": 0.775, "mean_absolute_difference_as_percent_of_the_mean_size": 3.3}, "PBEsol against r²SCAN+rVV10": {"on_each_pair's_order": {"agree": 3, "disagree": 0, "too_close_to_tell": 3}, "mean_difference": 1.38, "mean_absolute_difference_as_percent_of_the_mean_size": 5.8}, "LDA against r²SCAN+rVV10": {"on_each_pair's_order": {"agree": 3, "disagree": 0, "too_close_to_tell": 3}, "mean_difference": 0.125, "mean_absolute_difference_as_percent_of_the_mean_size": 0.9}}}, {"quantity": "the polar phase's e33, in C/m²", "methods_and_checks": ["DFT, for one domain at 0 K, from structures that the learned potential PET-MAD proposed. Each functional has its own relaxations. Signs are for an axis along the polarisation, as counted from the fluorite structure. This quantity wasn't checked against measurements in HfO2 or ZrO2."]}, {"quantity": "the polar phase's d33 with its plane clamped, in pm/V", "methods_and_checks": ["DFT, for one domain at 0 K, from structures that the learned potential PET-MAD proposed. Each functional has its own relaxations. Signs are for an axis along the polarisation, as counted from the fluorite structure. This quantity wasn't checked against measurements in HfO2 or ZrO2."]}, {"quantity": "the tetragonal phase's static permittivity normal to the film, with its fourfold axis at about 55° to the film's normal", "methods_and_checks": ["DFT, for one domain at 0 K, from structures that the learned potential PET-MAD proposed. Each functional has its own relaxations. Against measurements, the static permittivity of stress-free cells in r²SCAN+rVV10 had errors of −31 to +145% (8 values) in HfO2 and its alloys and −11 to +27% (6 values) in ZrO2 and its alloys."], "agreement": {"margin": 0.3, "all methods": {"on_each_pair's_order": {"agree": 5, "disagree": 0, "too_close_to_tell": 1}}, "r²SCAN against r²SCAN+rVV10": {"on_each_pair's_order": {"agree": 5, "disagree": 0, "too_close_to_tell": 1}, "mean_difference": 2.65, "mean_absolute_difference_as_percent_of_the_mean_size": 8.5}, "PBEsol against r²SCAN+rVV10": {"on_each_pair's_order": {"agree": 5, "disagree": 0, "too_close_to_tell": 1}, "mean_difference": 2.15, "mean_absolute_difference_as_percent_of_the_mean_size": 6.9}, "LDA against r²SCAN+rVV10": {"on_each_pair's_order": {"agree": 5, "disagree": 0, "too_close_to_tell": 1}, "mean_difference": -0.725, "mean_absolute_difference_as_percent_of_the_mean_size": 4.7}}}, {"quantity": "the monoclinic phase's static permittivity normal to the film, with its long axis (when stress-free) at about 55° to the film's normal, its twofold axis at about 55° to the film's normal and the normal within its acute angle"}]}